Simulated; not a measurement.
{"series": "The ions of MMe3(NHtBu), in the gas", "what_changes": "the central atom, M", "about": "These values are gathered from the members' own records, and the series may have further members that aren't given here. A pair of members is compared in the methods that have both. The methods disagree on it if two put it in opposite orders, each by more than any stated margin, and it's otherwise too close to tell if one is within that margin. Signs are counted likewise. A percentage is null where the mean size is within the margin. Agreement between methods doesn't show that they're right.", "quantities": [{"quantity": "the vertical ionisation energy, in eV", "methods_and_checks": ["Single points in PySCF, in a triple-zeta basis with diffuse functions (quadruple zeta for CCSD(T)), on ωB97X-D3(BJ) structures, with a shared spin–orbit shift and, unless the value is vertical, zero-point energy. A member may never have been made. The check that follows covers only the members that are marked as within it. On 58 measured vertical ionisation energies of main-group molecules (all closed-shell, and mostly halides, hydrides and organics), ωB97M-V is off by a mean of 0.14 eV (1.3%), which passes the limit of 3% that was set beforehand, as do its trends."], "members": [{"member": "SiMe3(NHtBu)", "ωB97M-V": 8.31, "PBE0-D3(BJ)": 8.05, "r²SCAN-D4": 7.92, "B2GP-PLYP-D3(BJ)": 8.3, "CCSD(T)": 8.4}, {"member": "GeMe3(NHtBu)", "ωB97M-V": 8.08, "PBE0-D3(BJ)": 7.84, "r²SCAN-D4": 7.72, "B2GP-PLYP-D3(BJ)": 8.06}, {"member": "SnMe3(NHtBu)", "ωB97M-V": 7.92, "PBE0-D3(BJ)": 7.68, "r²SCAN-D4": 7.56, "B2GP-PLYP-D3(BJ)": 7.89}], "agreement": {"margin": 0.05, "all methods": {"on_each_member's_sign": {"agree": 3, "disagree": 0}, "on_each_pair's_order": {"agree": 3, "disagree": 0}}, "PBE0-D3(BJ) against ωB97M-V": {"on_each_member's_sign": {"agree": 3, "disagree": 0}, "on_each_pair's_order": {"agree": 3, "disagree": 0}, "mean_difference": -0.247, "mean_absolute_difference_as_percent_of_the_mean_size": 3.0, "mean_absolute_difference_in_changes_between_members_as_percent_of_their_mean_size": 5.1}, "r²SCAN-D4 against ωB97M-V": {"on_each_member's_sign": {"agree": 3, "disagree": 0}, "on_each_pair's_order": {"agree": 3, "disagree": 0}, "mean_difference": -0.37, "mean_absolute_difference_as_percent_of_the_mean_size": 4.6, "mean_absolute_difference_in_changes_between_members_as_percent_of_their_mean_size": 7.7}, "B2GP-PLYP-D3(BJ) against ωB97M-V": {"on_each_member's_sign": {"agree": 3, "disagree": 0}, "on_each_pair's_order": {"agree": 3, "disagree": 0}, "mean_difference": -0.02, "mean_absolute_difference_as_percent_of_the_mean_size": 0.2, "mean_absolute_difference_in_changes_between_members_as_percent_of_their_mean_size": 5.1}}}, {"quantity": "the adiabatic ionisation energy, in eV", "methods_and_checks": ["Single points in PySCF, in a triple-zeta basis with diffuse functions (quadruple zeta for CCSD(T)), on ωB97X-D3(BJ) structures, with a shared spin–orbit shift and, unless the value is vertical, zero-point energy. A member may never have been made. Each ion has the lowest form that any start reached. Other isomers weren't searched for, and may lie lower. The check that follows covers only the members that are marked as within it. On 34 measured adiabatic ionisation energies of main-group molecules (mostly small hydrides, halides and alkyls, and none of Ga, In, Sn or Zn), ωB97M-V is off by a mean of 0.16 eV (1.6%), which passes the limit of 3% that was set beforehand, as do its trends."], "members": [{"member": "SiMe3(NHtBu)", "ωB97M-V": 7.85, "PBE0-D3(BJ)": 7.64, "r²SCAN-D4": 7.56, "B2GP-PLYP-D3(BJ)": 7.84, "CCSD(T)": 7.95}, {"member": "GeMe3(NHtBu)", "ωB97M-V": 7.53, "PBE0-D3(BJ)": 7.34, "r²SCAN-D4": 7.26, "B2GP-PLYP-D3(BJ)": 7.52}, {"member": "SnMe3(NHtBu)", "ωB97M-V": 7.33, "PBE0-D3(BJ)": 7.14, "r²SCAN-D4": 7.08, "B2GP-PLYP-D3(BJ)": 7.31}], "agreement": {"margin": 0.05, "all methods": {"on_each_member's_sign": {"agree": 3, "disagree": 0}, "on_each_pair's_order": {"agree": 3, "disagree": 0}}, "PBE0-D3(BJ) against ωB97M-V": {"on_each_member's_sign": {"agree": 3, "disagree": 0}, "on_each_pair's_order": {"agree": 3, "disagree": 0}, "mean_difference": -0.197, "mean_absolute_difference_as_percent_of_the_mean_size": 2.6, "mean_absolute_difference_in_changes_between_members_as_percent_of_their_mean_size": 3.8}, "r²SCAN-D4 against ωB97M-V": {"on_each_member's_sign": {"agree": 3, "disagree": 0}, "on_each_pair's_order": {"agree": 3, "disagree": 0}, "mean_difference": -0.27, "mean_absolute_difference_as_percent_of_the_mean_size": 3.6, "mean_absolute_difference_in_changes_between_members_as_percent_of_their_mean_size": 7.7}, "B2GP-PLYP-D3(BJ) against ωB97M-V": {"on_each_member's_sign": {"agree": 3, "disagree": 0}, "on_each_pair's_order": {"agree": 3, "disagree": 0}, "mean_difference": -0.0133, "mean_absolute_difference_as_percent_of_the_mean_size": 0.2, "mean_absolute_difference_in_changes_between_members_as_percent_of_their_mean_size": 1.9}}}, {"quantity": "the peak of the total cross section for ionisation by electrons, in Å²", "methods_and_checks": ["The binary-encounter-Bethe (BEB) model, on PySCF's Hartree–Fock orbitals with its threshold moved to DFT's ionisation energy, or on G₀W₀'s levels from ωB97X-D3(BJ). Both have core potentials beyond Ne. On 13 measured peak cross sections of main-group molecules (etchants, CO2 and halides of Si, Ga, Ge and Sn), BEB on Hartree–Fock's levels is off by a mean of 1.54 Å² (20.6%), and it misses the limits that were set beforehand (20% in values, 50% in their differences, and 85% of those with the right sign). On those 13, BEB on G₀W₀'s levels is off by 22.7%, and misses the limits too. On 7 more (alcohols, oxides of nitrogen and C2H2), which are too few to judge, the two are off by 12.5% and 20.6%, or 16.1% and 19.5% with a rough value for SiMe4."], "members": [{"member": "SiMe3(NHtBu)", "BEB on Hartree–Fock's levels": 24.6, "BEB on G₀W₀'s levels": 27.6}, {"member": "GeMe3(NHtBu)", "BEB on Hartree–Fock's levels": 25.0, "BEB on G₀W₀'s levels": 28.0}, {"member": "SnMe3(NHtBu)", "BEB on Hartree–Fock's levels": 25.7, "BEB on G₀W₀'s levels": 28.7}], "agreement": {"BEB on G₀W₀'s levels against BEB on Hartree–Fock's levels": {"on_each_member's_sign": {"agree": 3, "disagree": 0}, "on_each_pair's_order": {"agree": 3, "disagree": 0}, "mean_difference": 3.0, "mean_absolute_difference_as_percent_of_the_mean_size": 12.0, "mean_absolute_difference_in_changes_between_members_as_percent_of_their_mean_size": 0.0}}}, {"quantity": "the mean static electronic polarisability, in Å³", "methods_and_checks": ["ωB97M-V without its VV10 term, in PySCF, with all electrons in x2c-TZVPPall and diffuse functions. The polarisability is the electronic part alone, from the dipole in small static fields. The check that follows covers only the members that are marked as within it. On 16 measured polarisabilities (of hydrides, halides, three metallocenes and OsO4), ωB97M-V is off by a mean of 0.31 Å³ (3.6%), which passes the limit of 6% that was set beforehand, as do its trends."], "members": [{"member": "SiMe3(NHtBu)", "ωB97M-V": 18.1}, {"member": "GeMe3(NHtBu)", "ωB97M-V": 18.9}, {"member": "SnMe3(NHtBu)", "ωB97M-V": 20.3}]}]}